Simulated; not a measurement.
{"series": "Wet etching of TaO(OH)₂–OTaO(OH)₂, with 3 further water molecules", "what_changes": "the etchant", "about": "These values are gathered from the members' own records, and the series may have further members that aren't given here. A pair of members is compared in the methods that have both. The methods disagree on it if two put it in opposite orders, each by more than any stated margin, and it's otherwise too close to tell if one is within that margin. Signs are counted likewise. A percentage is null where the mean size is within the margin. Agreement between methods doesn't show that they're right.", "quantities": [{"quantity": "the free-energy barrier at 25 °C, in kJ/mol, as the largest rise from the separate reactants, their complex or an intermediate", "methods_and_checks": ["Each cluster is a free molecule, whose name gives the bond that breaks after a dash, or as atoms 1 and 2 of its SMILES, and one step's rate isn't a film's etch rate. The functionals' values are def2-TZVPD single points by PySCF 2.15.1, in SMD water unless another continuum is named, on B3LYP-D4's structures, which a learned potential proposed, and with B3LYP-D4's vibrations. Any CCSD(T) is Psi4 1.11's DLPNO, with MP2's correction to the basis limit and ωB97M-V's solvation. The separate reactants are the cluster alone, and the etchant with its waters, each at 1 mol/L but for water, which is pure. Every method's barrier is along the path whose top is the lowest found by ωB97M-V, though it may start from a minimum beside that path, and every method's highest free energy is on that same path, which needn't be the lowest by the other methods. These calculations missed their check against measurements. ωB97M-V's barriers are 13 kJ/mol (17%) off on average for molecules in water, and order 49 of 53 clearly different pairs rightly, but its differences are about as far off as the measured ones are large. Against films' etch rates it's 27 kJ/mol (30%) off for Si, Ge and their compounds, and 44 (54%) too low for metals' oxides. It orders only 24 of 35 clear pairs of films rightly, and wrongly makes nitride faster than silica in dilute HF, and Ge slower than Si in H₂O₂.", "A metal starts with at most four neighbours here, fewer than it has in many solids, and so may react far more easily than its film. Its levels include its uptake of water, which is taken to be fast, so they aren't like for like with a nonmetal's. It can take up only the case's own few waters, which it shares with any second metal, so it may still have too few.", {"for": ["OH⁻", "H₃O⁺ (hydrolysis)", "water, helped by NH₃"], "about": "Water's own path also runs in such a bath, so a barrier above water's doesn't mean that this etchant slows the step."}, {"for": ["two HF", "HF with H₃O⁺", "HF₂⁻ with NH₄⁺", "H₂SO₄", "HCl", "HBr"], "about": "The etchant's parts start together, and the cost of bringing them together from a dilute bath is left out."}], "members": [{"member": "water", "note": "Hydrolysis.", "ωB97M-V": 56.1, "PBE0-D3(BJ)": 52.1, "r²SCAN-D4": 54.6, "LC-ωPBE-D3(BJ)": 56.1, "ωB97M-V in C-PCM": 68.7}, {"member": "OH⁻", "note": "Hydrolysis.", "ωB97M-V": 52.5, "PBE0-D3(BJ)": 49.6, "r²SCAN-D4": 49.9, "LC-ωPBE-D3(BJ)": 52.8, "ωB97M-V in C-PCM": 56.1}, {"member": "H₃O⁺ (hydrolysis)", "note": "Hydrolysis.", "ωB97M-V": 67.7, "PBE0-D3(BJ)": 62.7, "r²SCAN-D4": 69.2, "LC-ωPBE-D3(BJ)": 69.0, "ωB97M-V in C-PCM": 79.5}, {"member": "HF", "note": "Binding first.", "ωB97M-V": 73.5, "PBE0-D3(BJ)": 67.0, "r²SCAN-D4": 63.3, "LC-ωPBE-D3(BJ)": 72.1, "ωB97M-V in C-PCM": 77.9}, {"member": "F⁻", "note": "Binding first.", "ωB97M-V": 61.8, "PBE0-D3(BJ)": 56.5, "r²SCAN-D4": 59.6, "LC-ωPBE-D3(BJ)": 64.3, "ωB97M-V in C-PCM": 75.2}, {"member": "HF₂⁻", "note": "Binding first.", "ωB97M-V": 68.8, "PBE0-D3(BJ)": 60.0, "r²SCAN-D4": 60.8, "LC-ωPBE-D3(BJ)": 67.5, "ωB97M-V in C-PCM": 81.1}, {"member": "two HF", "note": "Binding first. Its zero leaves out the coming together of HF and HF from a dilute bath, whose free energy is +4 kJ/mol by ωB97M-V at 1 mol/L, from three waters round each. Its record lists a doubt.", "ωB97M-V": 69.9, "PBE0-D3(BJ)": 61.3, "r²SCAN-D4": 68.4, "LC-ωPBE-D3(BJ)": 70.4, "ωB97M-V in C-PCM": 92.3}, {"member": "HF with H₃O⁺", "note": "Binding first. Its zero leaves out the coming together of HF and H₃O⁺ from a dilute bath, whose free energy is +21 kJ/mol by ωB97M-V at 1 mol/L, from three waters round each.", "ωB97M-V": 70.9, "PBE0-D3(BJ)": 64.9, "r²SCAN-D4": 67.0, "LC-ωPBE-D3(BJ)": 72.5, "ωB97M-V in C-PCM": 89.6}, {"member": "HF₂⁻ with NH₄⁺", "note": "Binding first. Its zero leaves out the coming together of HF₂⁻ and NH₄⁺ from a dilute bath, whose free energy is +11 kJ/mol by ωB97M-V at 1 mol/L, from three waters round each. Its record lists a doubt.", "ωB97M-V": 63.2, "PBE0-D3(BJ)": 54.6, "r²SCAN-D4": 64.7, "LC-ωPBE-D3(BJ)": 62.6, "ωB97M-V in C-PCM": 75.8}, {"member": "H₃PO₄", "note": "Binding first.", "ωB97M-V": 60.5, "PBE0-D3(BJ)": 57.7, "r²SCAN-D4": 61.3, "LC-ωPBE-D3(BJ)": 60.2, "ωB97M-V in C-PCM": 78.8}, {"member": "H₂PO₄⁻", "note": "Binding first.", "ωB97M-V": 60.1, "PBE0-D3(BJ)": 54.8, "r²SCAN-D4": 57.3, "LC-ωPBE-D3(BJ)": 58.3, "ωB97M-V in C-PCM": 77.0}, {"member": "H₂SO₄", "note": "Binding first. Its zero leaves out the coming together of HSO₄⁻ and H₃O⁺ from a dilute bath, whose free energy is +21 kJ/mol by ωB97M-V at 1 mol/L, from three waters round each.", "ωB97M-V": 60.2, "PBE0-D3(BJ)": 54.2, "r²SCAN-D4": 55.5, "LC-ωPBE-D3(BJ)": 58.7, "ωB97M-V in C-PCM": 80.9}, {"member": "HCl", "note": "Binding first. Its zero leaves out the coming together of Cl⁻ and H₃O⁺ from a dilute bath, whose free energy is +22 kJ/mol by ωB97M-V at 1 mol/L, from three waters round each. Its record lists a doubt.", "ωB97M-V": 64.0, "PBE0-D3(BJ)": 58.3, "r²SCAN-D4": 61.4, "LC-ωPBE-D3(BJ)": 66.1, "ωB97M-V in C-PCM": 94.6}, {"member": "HBr", "note": "Binding first. Its zero leaves out the coming together of Br⁻ and H₃O⁺ from a dilute bath, whose free energy is +25 kJ/mol by ωB97M-V at 1 mol/L, from three waters round each.", "ωB97M-V": 60.9, "PBE0-D3(BJ)": 56.2, "r²SCAN-D4": 60.5, "LC-ωPBE-D3(BJ)": 61.7, "ωB97M-V in C-PCM": 79.1}, {"member": "Cl⁻", "note": "Binding first.", "ωB97M-V": 63.6, "PBE0-D3(BJ)": 56.7, "r²SCAN-D4": 62.6, "LC-ωPBE-D3(BJ)": 64.2, "ωB97M-V in C-PCM": 76.4}, {"member": "NH₃", "note": "Binding first.", "ωB97M-V": 68.3, "PBE0-D3(BJ)": 61.2, "r²SCAN-D4": 65.9, "LC-ωPBE-D3(BJ)": 68.9, "ωB97M-V in C-PCM": 86.2}, {"member": "water, helped by NH₃", "note": "Hydrolysis. Its record lists a doubt.", "ωB97M-V": 66.2, "PBE0-D3(BJ)": 59.4, "r²SCAN-D4": 61.5, "LC-ωPBE-D3(BJ)": 65.2, "ωB97M-V in C-PCM": 84.1}, {"member": "NH₂OH, by its O", "note": "Binding first.", "ωB97M-V": 63.1, "PBE0-D3(BJ)": 56.6, "r²SCAN-D4": 61.2, "LC-ωPBE-D3(BJ)": 63.6, "ωB97M-V in C-PCM": 77.2}, {"member": "HO₂⁻, keeping its O–O bond", "note": "Binding first.", "ωB97M-V": 69.3, "PBE0-D3(BJ)": 64.7, "r²SCAN-D4": 69.1, "LC-ωPBE-D3(BJ)": 68.1, "ωB97M-V in C-PCM": 80.4}, {"member": "H₂O₂, keeping its O–O bond", "note": "Binding first.", "ωB97M-V": 74.6, "PBE0-D3(BJ)": 69.3, "r²SCAN-D4": 70.1, "LC-ωPBE-D3(BJ)": 72.1, "ωB97M-V in C-PCM": 97.5}, {"member": "acetic acid", "note": "Binding first.", "ωB97M-V": 53.4, "PBE0-D3(BJ)": 47.7, "r²SCAN-D4": 52.3, "LC-ωPBE-D3(BJ)": 54.5, "ωB97M-V in C-PCM": 68.9}, {"member": "oxalic acid", "note": "Binding first.", "ωB97M-V": 61.4, "PBE0-D3(BJ)": 58.5, "r²SCAN-D4": 62.2, "LC-ωPBE-D3(BJ)": 65.2, "ωB97M-V in C-PCM": 76.4}], "agreement": {"margin": 4.0, "all methods": {"on_each_member's_sign": {"agree": 22, "disagree": 0}, "on_each_pair's_order": {"agree": 86, "disagree": 16, "too_close_to_tell": 129}}, "PBE0-D3(BJ) against ωB97M-V": {"on_each_member's_sign": {"agree": 22, "disagree": 0}, "on_each_pair's_order": {"agree": 133, "disagree": 0, "too_close_to_tell": 98}, "mean_difference": -5.73, "mean_absolute_difference_as_percent_of_the_mean_size": 8.9, "mean_absolute_difference_in_changes_between_members_as_percent_of_their_mean_size": 28.8}, "r²SCAN-D4 against ωB97M-V": {"on_each_member's_sign": {"agree": 22, "disagree": 0}, "on_each_pair's_order": {"agree": 117, "disagree": 2, "too_close_to_tell": 112}, "mean_difference": -2.35, "mean_absolute_difference_as_percent_of_the_mean_size": 4.3, "mean_absolute_difference_in_changes_between_members_as_percent_of_their_mean_size": 46.0}, "LC-ωPBE-D3(BJ) against ωB97M-V": {"on_each_member's_sign": {"agree": 22, "disagree": 0}, "on_each_pair's_order": {"agree": 129, "disagree": 0, "too_close_to_tell": 102}, "mean_difference": 0.186, "mean_absolute_difference_as_percent_of_the_mean_size": 1.9, "mean_absolute_difference_in_changes_between_members_as_percent_of_their_mean_size": 25.8}, "ωB97M-V in C-PCM against ωB97M-V": {"on_each_member's_sign": {"agree": 22, "disagree": 0}, "on_each_pair's_order": {"agree": 112, "disagree": 7, "too_close_to_tell": 112}, "mean_difference": 15.6, "mean_absolute_difference_as_percent_of_the_mean_size": 24.4, "mean_absolute_difference_in_changes_between_members_as_percent_of_their_mean_size": 94.8}}}, {"quantity": "the path's highest free energy above the separate reactants at 25 °C, in kJ/mol", "methods_and_checks": ["Each cluster is a free molecule, whose name gives the bond that breaks after a dash, or as atoms 1 and 2 of its SMILES, and one step's rate isn't a film's etch rate. The functionals' values are def2-TZVPD single points by PySCF 2.15.1, in SMD water unless another continuum is named, on B3LYP-D4's structures, which a learned potential proposed, and with B3LYP-D4's vibrations. Any CCSD(T) is Psi4 1.11's DLPNO, with MP2's correction to the basis limit and ωB97M-V's solvation. The separate reactants are the cluster alone, and the etchant with its waters, each at 1 mol/L but for water, which is pure. Every method's barrier is along the path whose top is the lowest found by ωB97M-V, though it may start from a minimum beside that path, and every method's highest free energy is on that same path, which needn't be the lowest by the other methods. These calculations missed their check against measurements. ωB97M-V's barriers are 13 kJ/mol (17%) off on average for molecules in water, and order 49 of 53 clearly different pairs rightly, but its differences are about as far off as the measured ones are large. Against films' etch rates it's 27 kJ/mol (30%) off for Si, Ge and their compounds, and 44 (54%) too low for metals' oxides. It orders only 24 of 35 clear pairs of films rightly, and wrongly makes nitride faster than silica in dilute HF, and Ge slower than Si in H₂O₂.", "A metal starts with at most four neighbours here, fewer than it has in many solids, and so may react far more easily than its film. Its levels include its uptake of water, which is taken to be fast, so they aren't like for like with a nonmetal's. It can take up only the case's own few waters, which it shares with any second metal, so it may still have too few.", {"for": ["OH⁻", "H₃O⁺ (hydrolysis)", "water, helped by NH₃"], "about": "Water's own path also runs in such a bath, so a barrier above water's doesn't mean that this etchant slows the step."}, {"for": ["two HF", "HF with H₃O⁺", "HF₂⁻ with NH₄⁺", "H₂SO₄", "HCl", "HBr"], "about": "The etchant's parts start together, and the cost of bringing them together from a dilute bath is left out."}], "members": [{"member": "water", "ωB97M-V": -38.3, "PBE0-D3(BJ)": -16.5, "r²SCAN-D4": -39.9, "LC-ωPBE-D3(BJ)": -40.5, "ωB97M-V in C-PCM": -75.4}, {"member": "OH⁻", "ωB97M-V": -90.0, "PBE0-D3(BJ)": -62.3, "r²SCAN-D4": -85.1, "LC-ωPBE-D3(BJ)": -84.8, "ωB97M-V in C-PCM": -141.2}, {"member": "H₃O⁺ (hydrolysis)", "ωB97M-V": -34.7, "PBE0-D3(BJ)": -10.0, "r²SCAN-D4": -27.6, "LC-ωPBE-D3(BJ)": -31.7, "ωB97M-V in C-PCM": -66.7}, {"member": "HF", "ωB97M-V": -52.8, "PBE0-D3(BJ)": -32.2, "r²SCAN-D4": -53.1, "LC-ωPBE-D3(BJ)": -53.5, "ωB97M-V in C-PCM": -89.0}, {"member": "F⁻", "ωB97M-V": -54.4, "PBE0-D3(BJ)": -31.5, "r²SCAN-D4": -54.7, "LC-ωPBE-D3(BJ)": -47.2, "ωB97M-V in C-PCM": -99.9}, {"member": "HF₂⁻", "ωB97M-V": -42.8, "r²SCAN-D4": -48.1}, {"member": "two HF", "ωB97M-V": -73.2, "PBE0-D3(BJ)": -47.2, "r²SCAN-D4": -71.7, "LC-ωPBE-D3(BJ)": -67.6, "ωB97M-V in C-PCM": -101.7}, {"member": "HF with H₃O⁺", "ωB97M-V": -81.4, "PBE0-D3(BJ)": -53.4, "r²SCAN-D4": -73.5, "LC-ωPBE-D3(BJ)": -76.8, "ωB97M-V in C-PCM": -118.0}, {"member": "HF₂⁻ with NH₄⁺", "ωB97M-V": -68.7, "PBE0-D3(BJ)": -52.7, "r²SCAN-D4": -72.8, "LC-ωPBE-D3(BJ)": -72.2, "ωB97M-V in C-PCM": -108.9}, {"member": "H₃PO₄", "ωB97M-V": -65.1, "PBE0-D3(BJ)": -45.7, "r²SCAN-D4": -62.2, "LC-ωPBE-D3(BJ)": -69.5, "ωB97M-V in C-PCM": -96.1}, {"member": "H₂PO₄⁻", "ωB97M-V": -66.3, "PBE0-D3(BJ)": -47.9, "r²SCAN-D4": -66.5, "LC-ωPBE-D3(BJ)": -70.6, "ωB97M-V in C-PCM": -111.7}, {"member": "H₂SO₄", "ωB97M-V": -81.7, "PBE0-D3(BJ)": -59.2, "r²SCAN-D4": -76.2, "LC-ωPBE-D3(BJ)": -84.2, "ωB97M-V in C-PCM": -117.6}, {"member": "HCl", "ωB97M-V": -56.0, "PBE0-D3(BJ)": -31.0, "r²SCAN-D4": -47.1, "LC-ωPBE-D3(BJ)": -54.7, "ωB97M-V in C-PCM": -84.3}, {"member": "HBr", "ωB97M-V": -40.0, "PBE0-D3(BJ)": -15.7, "r²SCAN-D4": -30.4, "LC-ωPBE-D3(BJ)": -40.8, "ωB97M-V in C-PCM": -79.3}, {"member": "Cl⁻", "ωB97M-V": -9.0, "PBE0-D3(BJ)": 7.2, "r²SCAN-D4": -9.7, "LC-ωPBE-D3(BJ)": -6.9, "ωB97M-V in C-PCM": -49.4}, {"member": "NH₃", "ωB97M-V": -35.9, "PBE0-D3(BJ)": -16.1, "r²SCAN-D4": -34.9, "LC-ωPBE-D3(BJ)": -36.9, "ωB97M-V in C-PCM": -73.4}, {"member": "water, helped by NH₃", "ωB97M-V": -54.8, "PBE0-D3(BJ)": -39.0, "r²SCAN-D4": -60.7, "LC-ωPBE-D3(BJ)": -59.7, "ωB97M-V in C-PCM": -87.4}, {"member": "NH₂OH, by its O", "ωB97M-V": -49.1, "PBE0-D3(BJ)": -28.7, "r²SCAN-D4": -50.6, "LC-ωPBE-D3(BJ)": -52.0, "ωB97M-V in C-PCM": -86.1}, {"member": "HO₂⁻, keeping its O–O bond", "ωB97M-V": -93.1, "PBE0-D3(BJ)": -69.1, "r²SCAN-D4": -97.7, "LC-ωPBE-D3(BJ)": -89.6, "ωB97M-V in C-PCM": -140.4}, {"member": "H₂O₂, keeping its O–O bond", "ωB97M-V": -50.5, "PBE0-D3(BJ)": -29.1, "r²SCAN-D4": -59.3, "LC-ωPBE-D3(BJ)": -50.7, "ωB97M-V in C-PCM": -77.0}, {"member": "acetic acid", "ωB97M-V": -51.7, "PBE0-D3(BJ)": -32.4, "r²SCAN-D4": -51.0, "LC-ωPBE-D3(BJ)": -53.3, "ωB97M-V in C-PCM": -83.9}, {"member": "oxalic acid", "ωB97M-V": -79.0, "PBE0-D3(BJ)": -53.4, "r²SCAN-D4": -77.1, "LC-ωPBE-D3(BJ)": -80.8, "ωB97M-V in C-PCM": -104.0}]}, {"quantity": "the free energy of the whole reaction with the neutral reagent, between separate molecules with no explicit water at 25 °C, in kJ/mol", "methods_and_checks": ["Each cluster is a free molecule, whose name gives the bond that breaks after a dash, or as atoms 1 and 2 of its SMILES, and one step's rate isn't a film's etch rate. The functionals' values are def2-TZVPD single points by PySCF 2.15.1, in SMD water unless another continuum is named, on B3LYP-D4's structures, which a learned potential proposed, and with B3LYP-D4's vibrations. Any CCSD(T) is Psi4 1.11's DLPNO, with MP2's correction to the basis limit and ωB97M-V's solvation. The separate reactants are the cluster alone, and the etchant with its waters, each at 1 mol/L but for water, which is pure.", "Against eight measured equilibria, ωB97M-V's net reactions are 28 kJ/mol (109%) too favourable for the four in which HF replaces a borate's OH, and 6 (47%) off on average for the rest.", {"for": ["HF"], "about": "Against the NBS tables (Wagman et al., J. Phys. Chem. Ref. Data 11, Suppl. 2, 1982), ωB97M-V in SMD hydrates a lone HF 14 kJ/mol (43%) too weakly, and a water 4 kJ/mol (16%) too strongly, which by itself makes the side with HF too high."}], "members": [{"member": "water", "ωB97M-V": 5.1, "PBE0-D3(BJ)": 6.6, "r²SCAN-D4": 5.2, "LC-ωPBE-D3(BJ)": 6.6, "CCSD(T)": 13.6, "ωB97M-V in C-PCM": 5.5}, {"member": "HF", "ωB97M-V": -27.2, "PBE0-D3(BJ)": -24.6, "r²SCAN-D4": -29.8, "LC-ωPBE-D3(BJ)": -27.6, "CCSD(T)": -17.4, "ωB97M-V in C-PCM": -20.1}, {"member": "H₃PO₄", "ωB97M-V": 1.4, "PBE0-D3(BJ)": 2.4, "r²SCAN-D4": 3.5, "LC-ωPBE-D3(BJ)": 0.1, "CCSD(T)": 5.4, "ωB97M-V in C-PCM": 9.5}, {"member": "H₂SO₄", "note": "The form of O=S(=O)(O)[O][Ta](=[O])([OH])[OH] that is used has O(S) and OH(Ta) in place of the named form's O(Ta) and OH(S), since none was found that is clearly lower by ωB97M-V.", "ωB97M-V": -11.3, "PBE0-D3(BJ)": -10.0, "r²SCAN-D4": -9.9, "LC-ωPBE-D3(BJ)": -15.3, "CCSD(T)": 8.6, "ωB97M-V in C-PCM": 19.6}, {"member": "HCl", "ωB97M-V": -10.1, "PBE0-D3(BJ)": -14.3, "r²SCAN-D4": -13.2, "LC-ωPBE-D3(BJ)": -6.6, "CCSD(T)": -5.7, "ωB97M-V in C-PCM": -8.8}, {"member": "HBr", "ωB97M-V": -7.9, "PBE0-D3(BJ)": -13.5, "r²SCAN-D4": -10.9, "LC-ωPBE-D3(BJ)": -4.4, "CCSD(T)": -5.7, "ωB97M-V in C-PCM": -8.7}, {"member": "NH₃", "ωB97M-V": 57.2, "PBE0-D3(BJ)": 56.1, "r²SCAN-D4": 59.9, "LC-ωPBE-D3(BJ)": 58.9, "CCSD(T)": 63.7, "ωB97M-V in C-PCM": 57.0}, {"member": "NH₂OH, by its O", "ωB97M-V": -10.8, "PBE0-D3(BJ)": -12.2, "r²SCAN-D4": -15.9, "LC-ωPBE-D3(BJ)": -12.3, "CCSD(T)": -8.4, "ωB97M-V in C-PCM": -15.5}, {"member": "H₂O₂, keeping its O–O bond", "ωB97M-V": 22.6, "PBE0-D3(BJ)": 24.2, "r²SCAN-D4": 15.9, "LC-ωPBE-D3(BJ)": 27.6, "CCSD(T)": 27.3, "ωB97M-V in C-PCM": 22.7}, {"member": "acetic acid", "ωB97M-V": 27.1, "PBE0-D3(BJ)": 28.1, "r²SCAN-D4": 27.5, "LC-ωPBE-D3(BJ)": 28.1, "CCSD(T)": 31.2, "ωB97M-V in C-PCM": 33.0}, {"member": "oxalic acid", "ωB97M-V": 17.0, "PBE0-D3(BJ)": 17.1, "r²SCAN-D4": 17.3, "LC-ωPBE-D3(BJ)": 17.0, "CCSD(T)": 22.3, "ωB97M-V in C-PCM": 26.3}], "agreement": {"margin": 4.0, "all methods": {"on_each_member's_sign": {"agree": 9, "disagree": 1, "too_close_to_tell": 1}, "on_each_pair's_order": {"agree": 43, "disagree": 4, "too_close_to_tell": 8}}, "PBE0-D3(BJ) against ωB97M-V": {"on_each_member's_sign": {"agree": 10, "disagree": 0, "too_close_to_tell": 1}, "on_each_pair's_order": {"agree": 47, "disagree": 0, "too_close_to_tell": 8}, "mean_difference": -0.291, "mean_absolute_difference_as_percent_of_the_mean_size": 10.8, "mean_absolute_difference_in_changes_between_members_as_percent_of_their_mean_size": 10.6}, "r²SCAN-D4 against ωB97M-V": {"on_each_member's_sign": {"agree": 10, "disagree": 0, "too_close_to_tell": 1}, "on_each_pair's_order": {"agree": 47, "disagree": 0, "too_close_to_tell": 8}, "mean_difference": -1.23, "mean_absolute_difference_as_percent_of_the_mean_size": 13.9, "mean_absolute_difference_in_changes_between_members_as_percent_of_their_mean_size": 13.3}, "LC-ωPBE-D3(BJ) against ωB97M-V": {"on_each_member's_sign": {"agree": 10, "disagree": 0, "too_close_to_tell": 1}, "on_each_pair's_order": {"agree": 47, "disagree": 0, "too_close_to_tell": 8}, "mean_difference": 0.818, "mean_absolute_difference_as_percent_of_the_mean_size": 11.8, "mean_absolute_difference_in_changes_between_members_as_percent_of_their_mean_size": 11.5}, "CCSD(T) against ωB97M-V": {"on_each_member's_sign": {"agree": 9, "disagree": 1, "too_close_to_tell": 1}, "on_each_pair's_order": {"agree": 46, "disagree": 0, "too_close_to_tell": 9}, "mean_difference": 6.53, "mean_absolute_difference_as_percent_of_the_mean_size": 36.3, "mean_absolute_difference_in_changes_between_members_as_percent_of_their_mean_size": 18.5}, "ωB97M-V in C-PCM against ωB97M-V": {"on_each_member's_sign": {"agree": 9, "disagree": 1, "too_close_to_tell": 1}, "on_each_pair's_order": {"agree": 44, "disagree": 2, "too_close_to_tell": 9}, "mean_difference": 5.22, "mean_absolute_difference_as_percent_of_the_mean_size": 34.8, "mean_absolute_difference_in_changes_between_members_as_percent_of_their_mean_size": 35.4}}}]}